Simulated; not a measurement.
{"formula": "RbAuUSe2S", "space_group": "C2/m", "property": "effective masses", "method": {"name": "r²SCAN+rVV10 without spin–orbit coupling or phonons, as the bare bands' conductivity masses, averaged over each edge's carriers at 300 K", "program": "The DFT code and BoltzTraP2 26.3.1"}, "notes": ["A carrier's mass is the harmonic mean over directions.", "The distance to the next band is the least at one k-point, among the states within 0.1 eV of the edge.", "The moments are held in their order, which a real crystal may have lost at 300 K. Another order, even of nearly the same energy, can halve or double a heavy mass.", "Values are capped at 50 mₑ. A heavier mass is only rough, and the interpolation's noise can make it far too light.", "The magnetic cell is 4 times as large as the crystal's primitive cell. That folds the bands, so the next band can be the same one, brought from another wavevector.", "In reality an actinide's 5f bands are much changed by spin–orbit coupling and by correlation, which are left out, so the figures for any edge that is made of them are only a rough guide.", "The remaining notes are on the crystal's structure and ground state.", "A partly filled 5f shell has several states in r²SCAN, and a calculation can end in one that is up to 0.1 eV per atom above the lowest, with another gap and another ranking of the magnetic orders.", "The ground state's moments on uranium are the spins alone, without the orbital moments that spin–orbit coupling brings. The real moments on uranium, and their order, may be quite different, or they may vanish.", "r²SCAN puts the filled 5f levels of uranium too high and the empty ones too low, so the real gap may be much wider than r²SCAN's.", "With spin–orbit coupling a gap in r²SCAN+rVV10 is usually too narrow, so it needn't be nearer the real one than the gap without.", "r²SCAN+rVV10 can choose the wrong magnetic order, or give one to a crystal that really has none."], "caution": "Some of these results are doubtful; see the notes after them.", "structure": {"cell": {"a": 14.837, "b": 4.139, "c": 10.683, "beta": 90.75}, "sites": [["Rb", "4i", 0.2495, 0, 0.2671], ["Au", "4i", 0.4535, 0, 0.75], ["U", "2a", 0, 0, 0], ["U", "2c", 0, 0, 0.5], ["Se", "4i", 0.0689, 0, 0.7504], ["Se", "4i", 0.368, 0, 0.9537], ["S", "4i", 0.3818, 0, 0.542]], "relaxed_in": "r²SCAN+rVV10", "starting_structure": "a calculated one from the Open Quantum Materials Database"}, "values": {"electron_mass_mₑ": 16, "electron_masses_by_direction_mₑ": {"along b": 6.0, "at 8° from c": "over 50", "at 8° from the normal to the bc plane": "over 50"}, "electron_density_of_states_mass_mₑ": 8.4, "effective_density_of_conduction_states_at_300_K_per_cm3": 6.1e+20, "distance_to_the_next_conduction_band_of_its_spin_eV": 0.0, "hole_mass_mₑ": 7.1, "hole_masses_by_direction_mₑ": {"along b": 2.4, "at 6° from the normal to the ab plane": "over 50", "at 6° from a": "over 50"}, "hole_density_of_states_mass_mₑ": 6.4, "effective_density_of_valence_states_at_300_K_per_cm3": 4.1e+20, "distance_to_the_next_valence_band_of_its_spin_eV": 0.02}, "ground_state": {"method": "r²SCAN+rVV10", "program": "dft", "energy_above_hull_meV_per_atom": 6, "magnetic_order": "antiferromagnetic"}, "notes_on_the_results": {"notes": ["Electrons: 5.96 mₑ along b, 55 at 8° from c and 140 at 8° from the normal to the bc plane, with a harmonic mean of 15.5. Their density-of-states mass, with all bands and valleys, is 8.43 mₑ. At the edge's own wavevector, the next band of its spin lies 0.12 eV higher. Among the states within 0.1 eV of the edge, that vertical distance falls to zero.", "Holes: 2.37 mₑ along b, 560 at 6° from the normal to the ab plane and 2100 at 6° from a, with a harmonic mean of 7.06. Their density-of-states mass, with all bands and valleys, is 6.42 mₑ. At the edge's own wavevector, the next band of its spin lies 0.09 eV lower. Among the states within 0.1 eV of the edge, that vertical distance falls to about 0.02 eV.", "The gap of these bands, 0.68 eV, is well under HSE06's, 2.03, so their edges may be other states than the real ones, or have other shapes.", "The remaining notes are on the crystal's structure and ground state.", "In its magnetic order, a distortion shifts atoms by up to 0.02 Å, which is averaged out in the structure that is given.", "The ground state's band edges weren't searched for again with spin–orbit coupling, so its gap with that may be too wide."], "on_the_method": {"known_error": "We have no test on magnets or on bands as narrow as its electrons' and holes', whose masses depend strongly on the functional, and whose real carriers often hop as small polarons."}}, "run_times": {"this_property": ["r²SCAN+rVV10 single point with band energies, 7 runs (48 atoms, 40 k-points, spin-polarised): from 11 min (bands at 23 k-points) to 24 min (bands at 160 k-points) on 16 vCPUs (Intel Xeon), summing to 2.2 h.", "BoltzTraP2, band interpolation and Boltzmann transport (48 atoms, 36 bands, 368 irreducible k-points): 6 s on 4 vCPUs (AMD EPYC).", "Together these used 36 vCPU-hours."]}}